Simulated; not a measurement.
{"formula": "MgBeSn2P4", "space_group": "I-4", "property": "quasiparticle band gap", "method": {"name": "G₀W₀ from r²SCAN, without phonons or spin–orbit coupling, but for the values that name the coupling", "program": "dft", "known_error": "In our tests on 16 semiconductors with heavy atoms, none an oxide, G₀W₀ from r²SCAN missed the measured band gap by 0.2 eV on average without spin–orbit coupling, and by 0.13 with it."}, "notes": ["For the gap with spin–orbit coupling, each band edge is moved as the coupling moves it in r²SCAN.", "The DFT code gives the quasiparticle levels, and our own scripts extrapolate them in plane waves and k-points and interpolate them onto a denser mesh of k-points.", "Coordinates of k are in the reciprocal axes of the conventional cell."], "caution": "Some of these results are doubtful; see the notes after them.", "structure": {"cell": {"a": 5.613, "c": 11.34}, "sites": [["Mg", "2a", 0, 0, 0], ["Be", "2c", 0, 0.5, 0.25], ["Sn", "2b", 0, 0, 0.5], ["Sn", "2d", 0, 0.5, 0.75], ["P", "8g", 0.2251, 0.2739, 0.1346]], "relaxed_in": "r²SCAN", "starting_structure": "a calculated one from the Open Quantum Materials Database"}, "values": {"band_gap_eV": 2.04, "gap_type": "indirect, but nearly direct", "valence_top_at": "Γ", "conduction_bottom_at": "zone-boundary point k = (0.5, 0.5, 0)", "least_direct_gap_eV": 2.09, "least_direct_gap_at": "Γ", "numerical_error_eV": 0.06, "quasiparticle_weight_at_valence_top": 0.76, "quasiparticle_weight_at_conduction_bottom": 0.78, "gap_between_the_same_states_in_r²SCAN_eV": 1.46, "gap_between_the_same_states_with_bare_exchange_eV": 6.7, "band_gap_with_spin_orbit_eV": 2.02, "least_direct_gap_with_spin_orbit_eV": 2.07}, "ground_state": {"method": "r²SCAN", "program": "dft", "energy_above_hull_meV_per_atom": 30, "band_gap_eV": 1.45, "band_gap_with_spin_orbit_eV": 1.43, "magnetic_order": "none"}, "notes_on_the_results": {"notes": ["Other k-points, in another valley or along a flat band, lie so near an edge in energy that whether the gap is direct is too close to tell. Taken at face value, the conduction band is 0.05 eV higher at Γ than at the zone-boundary point k = (0.5, 0.5, 0).", "On 75 k-points, with the screening and the empty bands cut off at 100 eV, G₀W₀'s gap is an unconverged 2.01 eV. Extrapolating the mesh, from 32 and 75 points, changes that by +0.02 eV. Extrapolating the basis, by runs with harder PAW files and cutoffs of up to 260 eV on a coarser mesh, and by a remainder that is fitted to higher cutoffs in small cells, changes it by +0.02 eV. The numerical error is about ±0.06 eV, mostly from the basis."]}, "run_times": {"this_property": ["G₀W₀@r²SCAN quasiparticle energies with their ground state, 5 runs (8 atoms): from 8 s (4 k-points, 436 bands, 100 eV screening cutoff) to 62 s (4 k-points, 1,739 bands, 260 eV screening cutoff) on 4 vCPUs, summing to 2.4 min.", "G₀W₀@r²SCAN quasiparticle energies with their ground state (8 atoms, 75 k-points, 436 bands, 100 eV screening cutoff): 26 s on 16 vCPUs (AMD EPYC).", "r²SCAN single point with band energies (8 atoms, 4×4×4 k-mesh, bands at 17 k-points): 7 s on 4 vCPUs (AMD EPYC).", "r²SCAN+SOC single point with band energies (8 atoms, 4×4×4 k-mesh, with a search for the band edges over many further k-points): 33 s on 4 vCPUs (Intel Xeon Platinum 8488C).", "Together these used 19 vCPU-minutes."]}}